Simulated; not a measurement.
{"formula": "Ca2Ir3O8", "space_group": "C2/m", "property": "magnetic ordering temperature, exchange couplings and magnons", "method": {"name": "r²SCAN linear response, with a classical Monte Carlo", "program": "The DFT code and UppASD 6.0.2"}, "notes": ["These values belong to the calculated collinear order, which may well not be the real one, and another order would have others.", "The spins are turned slightly, with all the electrons free to relax, and the energy is mapped on E = −Σ J e·e over pairs of unit vectors, so a positive J favours parallel spins.", "The model leaves out anisotropy, which can hold a collinear order against a small gain.", "The Curie–Weiss temperature is much rougher than an ordering temperature, and can have the wrong sign where couplings compete.", "A coupling's neighbours are the number of such pairs that an atom of its first site has, on average.", "An element's sites are numbered as they come in the structure.", "The values leave out spin–orbit coupling.", "The remaining notes are on the crystal's structure and ground state.", "The magnetic orders were compared without spin–orbit coupling, which is strong on Ir, and can change which is lowest.", "r²SCAN can choose the wrong magnetic order, or give one to a crystal that really has none."], "caution": "Some of these results are doubtful; see the notes after them.", "structure": {"cell": {"a": 10.878, "b": 6.293, "c": 5.288, "beta": 111.01}, "sites": [["Ca", "4i", 0.2787, 0, 0.8392], ["Ir", "2a", 0, 0, 0], ["Ir", "4h", 0, 0.2556, 0.5], ["O", "4i", 0.0979, 0, 0.4154], ["O", "4i", 0.4003, 0, 0.5577], ["O", "8j", 0.1051, 0.2216, 0.8951]], "relaxed_in": "r²SCAN", "starting_structure": "a calculated one from the Alexandria database"}, "values": {"neel_temperature_K": null, "mean_field_temperature_K": null, "curie_weiss_temperature_K": 62, "model_keeps_the_order": false, "magnon_bandwidth_meV": null, "mean_spins_with_what_they_induce_μB": {"Ir1": 0.64, "Ir2": 0.88}, "chief_couplings": [{"pair": "Ir2–Ir2", "distance_Å": 3.08, "neighbours": 1, "spins": "parallel", "J_meV": 59.7}, {"pair": "Ir2–Ir2", "distance_Å": 3.22, "neighbours": 1, "spins": "opposed", "J_meV": -3.7}, {"pair": "Ir2–Ir2", "distance_Å": 5.29, "neighbours": 2, "spins": "opposed", "J_meV": 3.2}, {"pair": "Ir2–Ir2", "distance_Å": 6.12, "neighbours": 1, "spins": "opposed", "J_meV": -17.2}, {"pair": "Ir2–Ir2", "distance_Å": 6.12, "neighbours": 1, "spins": "opposed", "J_meV": -0.4}, {"pair": "Ir1–Ir2", "distance_Å": 3.09, "neighbours": 2, "spins": "parallel", "J_meV": 8.9}, {"pair": "Ir1–Ir2", "distance_Å": 3.09, "neighbours": 2, "spins": "opposed", "J_meV": -8.4}, {"pair": "Ir1–Ir2", "distance_Å": 5.38, "neighbours": 2, "spins": "parallel", "J_meV": -11.6}, {"pair": "Ir1–Ir2", "distance_Å": 5.38, "neighbours": 2, "spins": "opposed", "J_meV": 0.4}, {"pair": "Ir1–Ir1", "distance_Å": 6.29, "neighbours": 2, "spins": "opposed", "J_meV": -6.2}, {"pair": "Ir1–Ir1", "distance_Å": 6.29, "neighbours": 4, "spins": "half opposed", "J_meV": 0.1}]}, "ground_state": {"method": "r²SCAN", "program": "dft", "energy_above_hull_meV_per_atom": 55, "magnetic_order": "antiferromagnetic"}, "notes_on_the_results": {"notes": ["In this calculation it is an insulator, with a gap of 0.34 eV. That is judged on a k-mesh, between whose points so narrow a gap may close. The moments on O2 (0.22 μB) and O3 (0.12 μB) count as induced, and not as spins. Induced moments are by Hirshfeld's partitioning.", "All of one atom's couplings add up to: Ir1 +24.1, Ir2 +78.8 meV. In such a sum each counts as positive where it favours this order. The model fades them out between 7 and 14 Å, and each sum is of the faded ones, though the chief couplings are given whole. Pairs that the crystal's symmetry relates have different couplings in this order, which no Heisenberg model on a rigid lattice would give. One cause may be that the order strains the cell, so that the pairs' lengths differ from those listed by up to 0.05 Å. The couplings are therefore averaged for all but the magnons, and then add up to: Ir1 +13.4, Ir2 +73.6 meV. In the model, parallel spins lie 23 meV per spin above this order, with the structure held.", "Cooled in UppASD, the model ends in a spiral or canted state, 0.20 meV per spin below this order. That gain is 0.7% of the cooled state's energy. In that state the Ir1–Ir2 pairs at 5.38 Å that are parallel in this order have a mean cosine of −0.38, and the Ir1–Ir2 pairs at 5.38 Å that are opposed in this order have a mean cosine of +0.18.", "In a classical Monte Carlo (UppASD) the cooled state orders at 34 K, against 283 K in mean field. Since that state isn't the collinear order that was calculated, neither of its temperatures is given as a value. Couplings from small turns may not hold so far from the calculated order, so they suggest only that turning some spins would lower it. In one direction its order has next to no stiffness, since its layers or chains are hardly coupled or since couplings cancel, and a lone layer or chain of such spins never quite orders. So the Monte Carlo's figure is only an estimate: the temperature at which the order spreads across the finite sample that was simulated, or across one of its layers. Whether and where the real crystal orders would depend on its anisotropy and on quantum fluctuations, which are left out.", "The response is on a k-mesh of 96 points, with a smearing of 0.05 eV.", "With the same couplings, quantum spins that all had one S would have mean-field and Curie–Weiss temperatures (S + 1)/S times as large as these classical ones. But the model's moments differ in size, and if the real spins do too, no such factor holds.", "The remaining notes are on the crystal's structure and ground state.", "The gap with spin–orbit coupling isn't given, since it didn't pass our checks.", "In its magnetic order, a distortion strains the crystal by up to 0.6% and shifts atoms by up to 0.02 Å, which is averaged out in the structure that is given.", "Without a U, the gap in r²SCAN of a compound with moments on an open d shell can be several times too narrow."]}, "run_times": {"this_property": ["r²SCAN single point (26 atoms, 60 k-points, spin-polarised, light settings): 12 s on 16 vCPUs (AMD EPYC).", "r²SCAN single point with exchange couplings (26 atoms, 96 k-points, spin-polarised): 12 min on 16 vCPUs (Intel Xeon).", "UppASD, classical Heisenberg Monte Carlo temperature scan with the model's ground state and spin waves (6 spins and 640 couplings per cell, supercells of some thousands of spins): 8.1 min on 2 vCPUs (AMD EPYC).", "Together these used 3.4 vCPU-hours."]}}